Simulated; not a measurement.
{"formula": "Ag6(PF6)F6", "space_group": "R-3", "property": "relaxed structure and formation energy", "method": {"name": "r²SCAN", "program": "dft", "known_error": "On oxides and halides in our tests, it missed measured formation enthalpies by 0.07 eV per atom and volumes by 1% on average. Its competing phases and elements may have used one too. Put on one zero, their energies agreed within 0.13 meV per atom in nine of ten, but about one magnetic run in fifty ended in another state."}, "notes": ["A learned potential took the relaxation's first steps, and DFT finished it. No distortion of lower symmetry was looked for, except any that an order of spins or orbitals brings, so the crystal may be unstable against one.", "The hull is built from a list of measured and predicted phases of these elements, in the same method. Most of those were relaxed by a learned potential and then loosely by DFT, which in a few left the potential's cell as it was.", "In our tests the cohesive energies of 22 transition metals missed by 0.4 eV per atom on average, and a compound carries its elements' errors in proportion.", "The states at the Fermi level are averaged over about 0.1 eV.", "A label such as F1 counts that element's sites, in the structure's order.", "The formation energy is relative to fcc Ag, black P (measured enthalpies usually start from red P or else from white P, which lies higher) and F₂ molecules.", "Our list of phases has no other structure of this formula, so none was compared.", "Without a U, r²SCAN can turn an insulating oxide or halide with moments into a metal.", "r²SCAN can give a metal moments that are too large, or that the real one lacks, and can choose the wrong order."], "caution": "Some of these results are doubtful; see the notes after them.", "values": {"formation_energy_eV_per_atom": -1.697, "energy_above_hull_meV_per_atom": 36, "cohesive_energy_eV_per_atom": 3.34, "band_gap_eV": 0.0, "states_at_fermi_level_per_eV_per_atom": 0.37, "unenhanced_sommerfeld_coefficient_mJ_per_K2_per_mol_of_atoms": 0.88, "density_g_per_cm3": 5.16, "volume_Å3_per_atom": 15.33, "magnetic_order": "ferromagnetic", "kind_of_order_is_decided_in_this_method": false, "net_moment_μB_per_formula_unit": 1.0, "dimensions_of_bonding": 3, "is_polar": false, "nearest_neighbours_Å": {"P–F": 1.62, "Ag–F": 2.18}, "neighbours": {"Ag": "6 F (4 at 2.18 to 2.46 and 2 at 2.77 to 2.89 Å) [1 more F at 3.02 Å]", "P": "6 F at 1.62 Å", "F1": "4 Ag at 2.18 to 2.46 Å", "F2": "1 P at 1.62 Å and 2 Ag at 2.77 and 2.89 Å"}, "shortest_distances_of_other_pairs_Å": {"Ag–Ag": 3.6}, "lowest_mixture_of_other_formulas": [{"formula": "AgPF6", "space_group": "R-3", "share_of_atoms": 0.421, "formation_energy_eV_per_atom": -2.451, "structure_is_from": "Alexandria"}, {"formula": "Ag3F4", "space_group": "I-42d", "share_of_atoms": 0.368, "formation_energy_eV_per_atom": -1.241, "structure_is_by_analogy": true}, {"formula": "AgF", "space_group": "P6_3/mmc", "share_of_atoms": 0.21, "formation_energy_eV_per_atom": -1.159, "structure_is_from": "our own calculations"}], "energy_above_that_mixture_meV_per_atom": 36}, "structure": {"cell": {"a": 10.162, "c": 9.774}, "sites": [["Ag", "18f", 0.0343, 0.2412, 0.6434], ["P", "3a", 0, 0, 0], ["F", "18f", 0.0174, 0.2319, 0.3926], ["F", "18f", 0.0571, 0.1492, 0.9045]], "relaxed_in": "r²SCAN", "before_relaxation": {"source": "a calculated one from the Open Quantum Materials Database", "space_group": "R-3", "cell": {"a": 10.033, "c": 9.536}, "sites": [["Ag", "18f", 0.0378, 0.2443, 0.6471], ["P", "3a", 0, 0, 0], ["F", "18f", 0.0208, 0.2307, 0.3922], ["F", "18f", 0.0592, 0.1524, 0.9013]]}}, "notes_on_the_results": {"notes": ["In a separate calculation of its elastic constants at 0 K, a strain lowered the structure's energy, so it came out mechanically unstable. These values are for it undistorted.", "The AgF in the mixture lies 20 meV per atom below a measured form, which is in space group Fm-3m (COD 9008598).", "The relaxed crystal is itself among the listed phases, one from OQMD.", "The magnetic order is undecided, since a rougher run with opposed spins, which are slight within the atomic spheres, ended near or below parallel spins and wasn't followed up.", "Any gap is under 0.05 eV. Its Fermi level lies about 0.2 eV below a gap of about 1.5 eV, with 1 hole between them for every 19 atoms."]}, "run_times": {"relaxation_and_ground_state": ["The learned potential PET-MAD, first guess at the structure, which DFT may not use (19 atoms): 17 s on 4 vCPUs (AMD EPYC).", "r²SCAN single point, 2 runs (19 atoms): 11 s (100 k-points, light settings) and 14 s (54 k-points, spin-polarised) on 4 vCPUs (AMD EPYC).", "r²SCAN single point, 6 runs (spin-polarised, light settings): from 8 s (19 atoms, 100 k-points) to 41 s (38 atoms, 50 k-points) on 16 vCPUs (AMD EPYC), summing to 1.8 min.", "r²SCAN relaxation, 3 runs (19 atoms): from 20 s (320 k-points, 5 steps) to 33 s (162 k-points, spin-polarised, 7 steps) on 16 vCPUs (AMD EPYC), summing to 76 s.", "r²SCAN single point with band energies, 2 runs (19 atoms, 320 k-points, spin-polarised): 18 s (bands at 3 k-points) and 36 s (bands at 139 k-points) on 16 vCPUs (AMD EPYC).", "Together these used 67 vCPU-minutes."]}}